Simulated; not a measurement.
{"formula": "C14H12N2NiO4", "space_group": "P2_1/c", "property": "Bader charges", "method": {"name": "r²SCAN+rVV10, with Bader's analysis of the density", "program": "our DFT code", "known_error": "In our tests on over 100 crystals, our DFT code's and VASP's mean charges of an element differed by 0.01 e in the median, and by about 0.3 e at most, in perchlorates, where our DFT code's match a calculation with all the electrons."}, "notes": ["Sites are numbered by element in the order of the structure's list, and are given only where an element's atoms differ by 0.05 e or more.", "A Bader charge is not an oxidation state: in a salt it's usually smaller, and in an alloy it also counts how the atoms share the space.", "Our own script averages the atoms' charges, and gives any maximum of the density on a bond between two like atoms of a non-metal or metalloid to those atoms."], "caution": "The crystal's structure or ground state is in some doubt; see the notes after the results.", "values": {"mean_charges_e": {"N": -0.69, "H": 0.16, "Ni": 1.07, "C": 0.17, "O": -0.97}, "charges_of_unlike_sites_e": {"H1": 0.03, "H2": 0.64, "H3": 0.06, "H4": 0.05, "H5": 0.1, "H6": 0.05, "C1": -0.03, "C2": -0.03, "C3": -0.04, "C4": 0.61, "C5": 0.66, "C6": -0.03, "C7": 0.01, "O1": -0.76, "O2": -1.19}, "mean_basin_volumes_Å3": {"N": 10.7, "H": 5.9, "Ni": 11.4, "C": 10.2, "O": 14.4}}, "structure": {"cell": {"a": 4.804, "b": 7.309, "c": 17.265, "beta": 88.77}, "sites": [["N", "4e", 0.144, 0.1782, 0.0641], ["H", "4e", 0.0136, 0.1607, 0.7517], ["H", "4e", 0.0972, 0.6619, 0.9832], ["H", "4e", 0.1019, 0.0559, 0.3274], ["H", "4e", 0.2883, 0.6187, 0.2785], ["H", "4e", 0.389, 0.2161, 0.6476], ["H", "4e", 0.4643, 0.0517, 0.4265], ["Ni", "2a", 0, 0, 0], ["C", "4e", 0.1732, 0.1626, 0.7949], ["C", "4e", 0.2242, 0.1779, 0.3371], ["C", "4e", 0.324, 0.0068, 0.8104], ["C", "4e", 0.3341, 0.1617, 0.1155], ["C", "4e", 0.4203, 0.668, 0.59], ["C", "4e", 0.425, 0.1743, 0.3931], ["C", "4e", 0.4737, 0.5054, 0.6319], ["O", "4e", 0.0403, 0.1462, 0.5585], ["O", "4e", 0.2366, 0.676, 0.5348]], "relaxed_in": "r²SCAN+rVV10", "starting_structure": "a measured one from the Crystallography Open Database"}, "ground_state": {"method": "r²SCAN+rVV10", "program": "our DFT code", "energy_above_hull_meV_per_atom": 288, "magnetic_order": "none"}, "notes_on_the_results": {"notes": ["The remaining notes are on the crystal's structure and ground state.", "Its volume ends 7% smaller than in the measured structure from which it began. The calculation leaves out thermal and zero-point expansion.", "In our tests on crystals of molecules, so narrow a gap in r²SCAN+rVV10 was typically 40 to 50% narrower than HSE06's."]}, "run_times": {"this_property": ["Our DFT code, r²SCAN+rVV10 single point with Bader charges (66 atoms, 64 k-points): 36 s on 16 vCPUs (AMD EPYC)."]}}